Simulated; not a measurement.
{"formula": "Gd2Ag2TeSe3", "space_group": "Cm", "property": "magnetic ground state among collinear orders", "method": {"name": "r²SCAN+rVV10", "program": "dft", "known_error": "On compounds whose moments are Gd's in our tests, it told rightly whether a magnet has a net moment or is an antiferromagnet in 74 of 88, and gave a net moment to 14 of the 68 antiferromagnets. Its competing phases and elements may have used any of our builds. Put on one zero, their energies agreed within 0.13 meV per atom in nine of ten, but about one magnetic run in fifty ended in another state."}, "notes": ["The moments are spins alone, and a site's is that within a sphere whose radius is about 0.4 of its atom's shortest bond.", "A label such as Gd1 counts that element's sites, in the structure's order.", "The values with spin–orbit coupling rest on a further run, with no atom moved and the spins started along c. All the others leave it out.", "Without spin–orbit coupling, a narrow gap in r²SCAN+rVV10 of a compound of Sb, Te, Hg or Tl can be too wide as well as too narrow."], "caution": "Some of these results are doubtful; see the notes after them.", "structure": {"cell": {"a": 9.959, "b": 9.513, "c": 4.376, "beta": 91.2}, "sites": [["Ag", "4b", 0, 0.2483, 0], ["Gd", "2a", 0.2581, 0, 0.2375], ["Gd", "2a", 0.7341, 0, 0.8128], ["Te", "2a", 0.9532, 0, 0.3214], ["Se", "2a", 0.5446, 0, 0.2918], ["Se", "4b", 0.2483, 0.2009, 0.7483]], "relaxed_in": "r²SCAN+rVV10", "starting_structure": "a calculated one from the Open Quantum Materials Database"}, "values": {"magnetic_order": "antiferromagnetic", "kind_of_order_is_decided_in_this_method": true, "net_moment_μB_per_formula_unit": 0.0, "site_moments_μB": {"Gd1": [6.98, -6.98], "Gd2": [6.98, -6.98]}, "with_spin_orbit": {"sizes_of_spin_moments_μB": {"Gd": 6.96}}, "without_it_on_the_same_k_points": {"sizes_of_spin_moments_μB": {"Gd": 6.98}}, "list_of_orders": [{"order": "the ground state's order (spins opposed in all of the Gd1–Gd1 pairs at 4.38 Å, half of the Gd1–Gd2 pairs at 5.11 Å, all at 5.13 Å, none at 5.32 Å, half at 5.39 Å and all at 5.84 Å)", "energy_meV_per_magnetic_atom": -1.4}, {"order": "spins opposed in all of the Gd1–Gd1 pairs at 4.38 Å, all of the Gd1–Gd2 pairs at 5.11 Å, none at 5.13 Å, all at 5.32 Å, none at 5.39 Å and all at 5.84 Å", "energy_meV_per_magnetic_atom": -1.2}, {"order": "spins opposed in all of the Gd1–Gd1 pairs at 4.38 Å, none of the Gd1–Gd2 pairs at 5.11 Å, all at 5.13 Å, none at 5.32 Å, all at 5.39 Å and none at 5.84 Å", "energy_meV_per_magnetic_atom": -1.1}, {"order": "parallel spins", "energy_meV_per_magnetic_atom": 0}]}, "ground_state": {"method": "r²SCAN+rVV10", "program": "dft", "energy_above_hull_meV_per_atom": 74}, "notes_on_the_results": {"notes": ["By their coarse meshes of k-points, the list's energies can be several meV off.", "Spins are opposed in all of the Gd1–Gd1 pairs at 4.38 Å and in all of the Gd2–Gd2 pairs at 4.38 Å. The spins form alternating (1 1 −1) layers, 3.7 Å apart. The pairs that Te bridges at over 140° are Gd–Te–Gd at 5.84 Å (143°), all opposed.", "This is the lowest state found from 12 collinear starts. The list's distances and energies, per Gd, are from rougher runs with fewer k-points, on the structure relaxed from parallel spins. With the full k-points, and relaxed only where that promised a gain, this state lies 1.3 meV per Gd below parallel spins. Relaxing this order promised next to no gain, so its structure is the one to which the parallel start relaxed. The list leaves out further states, from −1.0 up."]}}